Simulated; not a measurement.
{"formula": "K2CdSi", "space_group": "Cmcm", "property": "spin–orbit splittings at the band edges", "method": {"name": "r²SCAN with spin–orbit coupling", "program": "dft", "known_error": "In our tests on 11 semiconductors with no atom heavier than tellurium, r²SCAN's split-off energies were typically 5% under the measured ones (in Carrier and Wei, arXiv:cond-mat/0403409), while its gaps are usually too narrow, and its spin splittings have had only one test against measurement (Sakano et al., arXiv:1205.3005)."}, "notes": ["The bands, and so the gap, were made self-consistent with spin–orbit coupling, with no atom moved.", "The crystal has an inversion, which with time reversal keeps every level twofold, so no band's spins are split.", "Coordinates of k are in the reciprocal axes of the conventional cell."], "caution": "The crystal's structure or ground state is in some doubt; see the notes after the results.", "structure": {"cell": {"a": 10.481, "b": 8.093, "c": 6.258}, "sites": [["K", "8g", 0.17, 0.3615, 0.25], ["Cd", "4a", 0, 0, 0], ["Si", "4c", 0, 0.7512, 0.25]], "relaxed_in": "r²SCAN", "starting_structure": "a calculated one from the Alexandria database"}, "values": {"r²SCAN_gap_without_the_coupling_eV": 0.25, "r²SCAN_gap_with_the_coupling_eV": 0.25, "valence_top_at": "zone-boundary point k = (1, 0, 0)", "conduction_bottom_at": "Γ", "valence_spin_splitting_meV": 0, "valence_spin_splitting_coefficient_α_eV_Å": 0, "conduction_spin_splitting_meV": 0, "conduction_spin_splitting_coefficient_α_eV_Å": 0}, "ground_state": {"method": "r²SCAN", "program": "dft", "energy_above_hull_meV_per_atom": 23, "magnetic_order": "none"}, "notes_on_the_results": {"notes": ["Without the coupling, neither edge is a threefold level that lies clear of the other bands, so no split-off energy is given.", "The remaining notes are on the crystal's structure and ground state.", "In r²SCAN, a gap as narrow as this crystal's is often half the real one, or less."]}, "run_times": {"this_property": ["r²SCAN+SOC single point with band energies (8 atoms, 72 k-points, with a search for the band edges over many further k-points): 7 s on 16 vCPUs (AMD EPYC)."]}}